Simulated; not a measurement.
{"formula": "ScGaO3", "space_group": "P6_3cm", "property": "lattice thermal conductivity", "of": {"temperature_K": 300}, "method": {"name": "the phonons' Boltzmann equation with three-phonon, four-phonon and isotope scattering, and wave-like tunnelling between branches, on forces from r²SCAN", "program": "Our DFT code, phono3py 4.13 and FourPhonon 1.3, with our own scripts for the force constants", "known_error": "In our test of r²SCAN near 300 K on 44 crystals that are bonded in three dimensions, it lay typically 13% above single crystals' measured values and 50% above polycrystals', and one in ten was off by a factor of 2."}, "notes": ["The crystal is taken as perfectly ordered, and any mixing of its elements on one kind of site, as in a solid solution, would usually lower the conductivity, and greatly if their masses differ widely.", "The conductivity is a mean over directions, for the perfect lattice as it is at 0 K, whether or not that survives to this temperature.", "The force constants were fitted to the forces in 48 randomly displaced supercells, with Born charges found by perturbation theory in our DFT code with r²SCAN.", "The strongest bonds set the cubic forces' share, which says little of a loosely held atom.", "The carriers' medians are weighted by the heat that each mode carries, and that of the free path needn't be the product of the other two. These medians follow whichever modes still carry the heat, so more scattering can raise them.", "Branches are counted from the lowest at each wavevector.", "The phonons' mesh has 147 wavevectors, and a listed mode's share of the heat is that of all its equivalent wavevectors together. The modes nearest Γ also stand for the longer waves that the mesh misses, so their shares, and those of the lowest frequencies, depend on the mesh.", "Tunnelling between branches is in the conductivity, and is left out of the shares of the heat and of the medians.", "The grains' walls are taken to scatter every phonon. The values by axis within one grain have the bulk crystal's tunnelling.", "An element's sites are numbered in the order in which the structure lists them.", "Wavevectors q are in the reciprocal axes of the conventional cell.", "The remaining notes are on the crystal's structure and ground state.", "The gap in r²SCAN is typically 20 to 30% too narrow, by our tests."], "caution": "The crystal's structure or ground state is in some doubt; see the notes after the results.", "values": {"conductivity_W_per_m_K": 13, "conductivity_by_axis_W_per_m_K": {"a": 13, "b": 13, "c": 13}, "isotopically_pure_conductivity_W_per_m_K": 13, "conductivity_in_100_nm_grains_W_per_m_K": 7.5, "conductivity_by_axis_within_one_100_nm_grain_W_per_m_K": {"a": 7.6, "b": 7.6, "c": 7.4}, "frequency_below_which_heat_is_carried_in_100_nm_grains_cm-1": {"50%": 110, "90%": 252}, "percent_of_heat_by_the_lowest_three_branches_in_100_nm_grains": 52, "lattice_thermal_diffusivity_mm2_per_s": 4.5, "isochoric_heat_capacity_MJ_per_m3_K": 2.86, "heat_carriers": {"median_free_path_nm": 58, "median_speed_km_per_s": 4.1, "median_lifetime_ps": 14, "percent_of_heat_capacity_that_carries_half_the_heat": 0.72}, "frequency_below_which_heat_is_carried_cm-1": {"50%": 77, "90%": 193}, "percent_of_heat_by_frequency_cm-1": {"0 to 50": 24, "50 to 100": 39, "100 to 150": 22, "150 to 200": 7, "200 to 250": 3, "250 to 300": 3, "over 300": 3}, "percent_of_heat_by_branch": {"1": 26, "2": 27, "3": 15, "4": 7, "5": 9, "6": 1, "7 to 90": 15}, "modes_that_carry_the_most_heat": [{"branch": 3, "at": "q = (1/7, 0, 0)", "equivalent_wavevectors": 6, "frequency_cm-1": 73, "speed_km_per_s": 7.3, "lifetime_ps": 23, "percent_of_heat": 8.9}, {"branch": 2, "at": "q = (1/7, 0, 0)", "equivalent_wavevectors": 6, "frequency_cm-1": 46, "speed_km_per_s": 4.7, "lifetime_ps": 51, "percent_of_heat": 8.2}, {"branch": 2, "at": "q = (1/7, 0, 1/3)", "equivalent_wavevectors": 12, "frequency_cm-1": 59, "speed_km_per_s": 4.3, "lifetime_ps": 32, "percent_of_heat": 8.1}, {"branch": 1, "at": "q = (1/7, 0, 0)", "equivalent_wavevectors": 6, "frequency_cm-1": 38, "speed_km_per_s": 4.0, "lifetime_ps": 62, "percent_of_heat": 7.4}, {"branch": 5, "at": "q = (1/7, 0, 1/3)", "equivalent_wavevectors": 12, "frequency_cm-1": 110, "speed_km_per_s": 7.5, "lifetime_ps": 7.7, "percent_of_heat": 5.8}, {"branch": 1, "at": "q = (0, 0, 1/3)", "equivalent_wavevectors": 2, "frequency_cm-1": 46, "speed_km_per_s": 4.6, "lifetime_ps": 62, "percent_of_heat": 4.0}, {"branch": 2, "at": "q = (0, 0, 1/3)", "equivalent_wavevectors": 2, "frequency_cm-1": 46, "speed_km_per_s": 4.6, "lifetime_ps": 62, "percent_of_heat": 4.0}, {"branch": 1, "at": "q = (1/7, 0, 1/3)", "equivalent_wavevectors": 12, "frequency_cm-1": 56, "speed_km_per_s": 4.1, "lifetime_ps": 15, "percent_of_heat": 3.5}], "heat_capacity_weighted_anharmonic_linewidth_percent_of_frequency": 1.7, "cubic_forces_at_classical_thermal_displacements_percent_of_harmonic": 15, "four_phonon_percent_of_heat_carrying_phonons_scattering": 3, "tunnelling_percent_of_conductivity": 6}, "structure": {"cell": {"a": 5.719, "c": 11.507}, "sites": [["Sc", "2a", 0, 0, 0], ["Sc", "4b", "1/3", "2/3", 0.0386], ["Ga", "6c", 0.3339, 0, 0.2731], ["O", "2a", 0, 0, 0.2988], ["O", "4b", "1/3", "2/3", 0.2519], ["O", "6c", 0.306, 0, 0.106], ["O", "6c", 0.3611, 0, 0.438]], "relaxed_in": "r²SCAN", "starting_structure": "a calculated one from the Materials Project"}, "ground_state": {"method": "r²SCAN", "program": "our DFT code", "energy_above_hull_meV_per_atom": 0, "magnetic_order": "none"}, "notes_on_the_results": {"notes": ["The conductivity would be 4% higher without four-phonon scattering, and unchanged in the relaxation-time approximation.", "Our own correction for the longest sound waves, which phono3py's mesh samples poorly, gives 20% of the conductivity.", "Tunnelling isn't calculated again for the mean values without four-phonon scattering, with one isotope of each element and in grains, but is held at 0.81 W/(m K).", "By the fitted force constants, the lowest optical mode at Γ is 115 cm⁻¹, moving the atoms mostly perpendicular to c, with 75% of its kinetic energy on Ga and 16% on O; and the lowest mode of the waves that double the cell, at A, is 68 cm⁻¹, moving the atoms mostly perpendicular to c, with 46% of its kinetic energy on Ga, 27% on Sc (18% on Sc2) and 26% on O.", "A separate calculation of its harmonic spectrum, by frozen waves, found no imaginary mode at its own wavevectors.", "The remaining notes are on the crystal's structure and ground state.", "Only estimates put some other structures of this formula higher, so one may still be lower. They rest partly on a stored DFT result in VASP's r²SCAN, shifted by a fit to the scale of our DFT code's r²SCAN, and partly on a structure that a learned potential relaxed, and DFT didn't."]}, "run_times": {"this_property": ["Drawing of randomly displaced supercells: 2 s on 4 vCPUs (Intel Xeon).", "Our DFT code, r²SCAN single point, 52 runs: from 16 s (90 atoms, 3 k-points) to 4.1 min (150 atoms, 6 k-points) on 4 vCPUs, summing to 68 min.", "Our DFT code, r²SCAN DFPT permittivity and Born charges with their ground state (30 atoms, 32 k-points, further k-points of its own for the field's response): 2.4 min on 4 vCPUs (Intel Xeon Platinum 8488C).", "phono3py and FourPhonon, phonon Boltzmann transport with three-phonon scattering and randomly sampled four-phonon processes, after a fit of force constants to given forces (30 atoms, 147 three-phonon q-points): 4.6 min on 16 vCPUs (AMD EPYC).", "Together these used 5.9 vCPU-hours."]}}